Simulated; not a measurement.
{"material": "amorphous Si₀.₇Nd₀.₃O₁.₈₅ on GaN", "family": "amorphous insulators on GaN and silicon carbide", "design": {"channel": "GaN", "host": "Si", "guest": "Nd", "share": 0.3, "nitrogen": 0}, "what": "one periodic stack of amorphous Si₀.₇Nd₀.₃O₁.₈₅ and GaN(0001), with two interfaces", "formula": "Ga120Nd12H18N120O83Si28", "method": "Quenched from the melt with the learned potential PET-MAD, and partly relaxed in r²SCAN (our DFT code) with the channel's inner planes held. The barriers use this stack's line-up, HSE06 edges for the channel, and dielectric-dependent PBE0 edges for the vibrating glass. The channel is two mirrored halves, whose backs are capped with hydrogen and face each other across a gap.", "check_against_measurements": {"summary": "Barriers for holes were compared with 18 photoemission values from three groups, mostly of simple oxides on GaN. A change of insulator within one group's values was 0.63 eV off, against 1.03 eV for predicting no change, but among the metal oxides alone it was hardly better than predicting no change. Barriers for electrons failed the same check (1.6 eV off, no better than no change), and oxynitrides, the interface's own dipole and the other properties are unchecked.", "properties": {"barrier for holes": {"bar": "missed, with an error in a change of 0.63 eV, where 0.5 was allowed and predicting no change gives 1.03", "least_change_taken_as_resolved": "0.65 eV"}}, "failed": {"barrier for electrons": "an error in a change of 1.63 eV, against a bar of 0.50 and 1.60 for predicting no change"}}, "known_limit": "Against 12 measured cases on GaN and SiC, ten of this method's conduction edges were within about 0.8 eV, as often high as low. MgO's was about 3 eV too low, and that of an oxide of Al and Ti 1.5 eV too high. So a change in the barrier for electrons between insulators was no better than predicting none. Where our DFT code holds a lanthanide's 4f shell in the core, it uses pslibrary's PAW files with an added f projector. That projector was set by agreement with VASP, so a repeat in VASP isn't wholly independent.", "caveats": ["The learned potential treated Nd as La. DFT has Nd with its 4f shell in the core, so the edges leave out any 4f levels.", "By our own rule, a cell is partly crystallised if its cations' strongest Bragg peak is over half a perfect crystal's. Glassy ones have 0.15 to 0.4 of it, and some lie between.", "The hybrid's gaps of these glasses can miss those of real films by about 2 eV either way. Silica's is 9.9 eV against a measured 8.9 (Afanas'ev and Stesmans, 2000), and MgO's barriers on GaN are 2.3 eV for holes and 0.1 for electrons, against a measured 1.2 and 2.8 (Supardan and colleagues, 2019)."], "against_photoemission": "This very pair wasn't compared. In the check's SiO₂ on GaN, the barrier for holes is within 0.1 eV of the median of 2 series of measurements (whose values span 1.2 eV). This design may miss by another amount.", "quench_ps": 13.8, "partly_crystallised": false, "strongest_bragg_peak_of_the_cations": 0.193, "barriers_ev": {"electrons": 3.738, "holes": 0.902}, "r2scan_gap_at_one_k_point_ev": 1.368, "largest_force_left_ev_angstrom": 0.143, "structure_from_learned_potential": {"lattice_angstrom": [[9.567, 5.524, 0.0], [-9.567, 5.524, 0.0], [0.0, 0.0, 48.571]], "sites_fractional": [["Ga", 0.0052, 0.5019, 0.579], ["Ga", 0.1683, 0.8318, 0.571], ["Ga", 0.0008, 0.004, 0.5794], ["Ga", 0.1704, 0.3343, 0.5754], ["Ga", 0.3394, 0.6626, 0.5761], ["Ga", 0.3337, 0.1677, 0.5772], ["Ga", 0.5129, 0.4996, 0.5817], ["Ga", 0.6695, 0.8296, 0.5782], ["Ga", 0.4975, 0.9913, 0.5793], ["Ga", 0.6725, 0.333, 0.5764], ["Ga", 0.8371, 0.6655, 0.5776], ["Ga", 0.8377, 0.1658, 0.5769], ["N", 0.1714, 0.6668, 0.5635], ["N", 0.3363, 0.9999, 0.5649], ["N", 0.1666, 0.1639, 0.5639], ["N", 0.345, 0.4972, 0.5648], ["N", 0.5036, 0.8324, 0.5645], ["N", 0.5033, 0.3316, 0.5651], ["N", 0.6702, 0.664, 0.5646], ["N", 0.8339, 0.9975, 0.5643], ["N", 0.6648, 0.1604, 0.5659], ["N", 0.84, 0.4997, 0.5638], ["N", 0.0027, 0.8365, 0.5656], ["N", 0.0013, 0.3351, 0.564], ["Ga", 0.1667, 0.6647, 0.5233], ["Ga", 0.3357, 0.0017, 0.5237], ["Ga", 0.1661, 0.1657, 0.5241], ["Ga", 0.3362, 0.4993, 0.5245], ["Ga", 0.5012, 0.8337, 0.5244], ["Ga", 0.5006, 0.3345, 0.5247], ["Ga", 0.6659, 0.6655, 0.5247], ["Ga", 0.8331, 0.9992, 0.5244], ["Ga", 0.6664, 0.1657, 0.5247], ["Ga", 0.8347, 0.5001, 0.5241], ["Ga", 0.9982, 0.8339, 0.524], ["Ga", 0.9998, 0.3339, 0.5241], ["N", 0.0, 0.5, 0.511], ["N", 0.1667, 0.8333, 0.511], ["N", 0.0, 0.0, 0.511], ["N", 0.1667, 0.3333, 0.511], ["N", 0.3333, 0.6667, 0.511], ["N", 0.3333, 0.1667, 0.511], ["N", 0.5, 0.5, 0.511], ["N", 0.6667, 0.8333, 0.511], ["N", 0.5, 0.0, 0.511], ["N", 0.6667, 0.3333, 0.511], ["N", 0.8333, 0.6667, 0.511], ["N", 0.8333, 0.1667, 0.511], ["Ga", 0.0, 0.5, 0.4707], ["Ga", 0.1667, 0.8333, 0.4707], ["Ga", 0.0, 0.0, 0.4707], ["Ga", 0.1667, 0.3333, 0.4707], ["Ga", 0.3333, 0.6667, 0.4707], ["Ga", 0.3333, 0.1667, 0.4707], ["Ga", 0.5, 0.5, 0.4707], ["Ga", 0.6667, 0.8333, 0.4707], ["Ga", 0.5, 0.0, 0.4707], ["Ga", 0.6667, 0.3333, 0.4707], ["Ga", 0.8333, 0.6667, 0.4707], ["Ga", 0.8333, 0.1667, 0.4707], ["N", 0.1667, 0.6667, 0.4575], ["N", 0.3333, 1.0, 0.4575], ["N", 0.1667, 0.1667, 0.4575], ["N", 0.3333, 0.5, 0.4575], ["N", 0.5, 0.8333, 0.4575], ["N", 0.5, 0.3333, 0.4575], ["N", 0.6667, 0.6667, 0.4575], ["N", 0.8333, 1.0, 0.4575], ["N", 0.6667, 0.1667, 0.4575], ["N", 0.8333, 0.5, 0.4575], ["N", 0.0, 0.8333, 0.4575], ["N", 1.0, 0.3333, 0.4575], ["Ga", 0.1667, 0.6667, 0.4172], ["Ga", 0.3333, 1.0, 0.4172], ["Ga", 0.1667, 0.1667, 0.4172], ["Ga", 0.3333, 0.5, 0.4172], ["Ga", 0.5, 0.8333, 0.4172], ["Ga", 0.5, 0.3333, 0.4172], ["Ga", 0.6667, 0.6667, 0.4172], ["Ga", 0.8333, 1.0, 0.4172], ["Ga", 0.6667, 0.1667, 0.4172], ["Ga", 0.8333, 0.5, 0.4172], ["Ga", 0.0, 0.8333, 0.4172], ["Ga", 1.0, 0.3333, 0.4172], ["N", 0.0, 0.5, 0.4041], ["N", 0.1667, 0.8333, 0.4041], ["N", 0.0, 0.0, 0.4041], ["N", 0.1667, 0.3333, 0.4041], ["N", 0.3333, 0.6667, 0.4041], ["N", 0.3333, 0.1667, 0.4041], ["N", 0.5, 0.5, 0.4041], ["N", 0.6667, 0.8333, 0.4041], ["N", 0.5, 0.0, 0.4041], ["N", 0.6667, 0.3333, 0.4041], ["N", 0.8333, 0.6667, 0.4041], ["N", 0.8333, 0.1667, 0.4041], ["Ga", 0.0, 0.5, 0.3638], ["Ga", 0.1667, 0.8333, 0.3638], ["Ga", 0.0, 0.0, 0.3638], ["Ga", 0.1667, 0.3333, 0.3638], ["Ga", 0.3333, 0.6667, 0.3638], ["Ga", 0.3333, 0.1667, 0.3638], ["Ga", 0.5, 0.5, 0.3638], ["Ga", 0.6667, 0.8333, 0.3638], ["Ga", 0.5, 0.0, 0.3638], ["Ga", 0.6667, 0.3333, 0.3638], ["Ga", 0.8333, 0.6667, 0.3638], ["Ga", 0.8333, 0.1667, 0.3638], ["N", 0.1667, 0.6667, 0.3506], ["N", 0.3333, 1.0, 0.3506], ["N", 0.1667, 0.1667, 0.3506], ["N", 0.3333, 0.5, 0.3506], ["N", 0.5, 0.8333, 0.3506], ["N", 0.5, 0.3333, 0.3506], ["N", 0.6667, 0.6667, 0.3506], ["N", 0.8333, 1.0, 0.3506], ["N", 0.6667, 0.1667, 0.3506], ["N", 0.8333, 0.5, 0.3506], ["N", 0.0, 0.8333, 0.3506], ["N", 1.0, 0.3333, 0.3506], ["H", 0.3333, 1.0, 0.3296], ["H", 0.1667, 0.1667, 0.3296], ["H", 0.3333, 0.5, 0.3296], ["H", 0.5, 0.8333, 0.3296], ["H", 0.6667, 0.6667, 0.3296], ["H", 0.6667, 0.1667, 0.3296], ["H", 0.8333, 0.5, 0.3296], ["H", 0.0, 0.8333, 0.3296], ["H", 1.0, 0.3333, 0.3296], ["Ga", 0.9969, 0.4955, 0.0015], ["Ga", 0.1616, 0.8282, 0.002], ["Ga", 0.9963, 0.9977, 0.0002], ["Ga", 0.1646, 0.3318, 0.0004], ["Ga", 0.3273, 0.6642, 0.0015], ["Ga", 0.3298, 0.1622, 0.002], ["Ga", 0.4973, 0.4956, 0.0014], ["Ga", 0.6581, 0.8225, 0.9985], ["Ga", 0.4947, 0.994, 0.0001], ["Ga", 0.6613, 0.3277, 0.0001], ["Ga", 0.8304, 0.6643, 0.0006], ["Ga", 0.8305, 0.1629, 0.001], ["N", 0.1605, 0.6621, 0.0149], ["N", 0.3295, 0.9943, 0.0138], ["N", 0.1639, 0.1637, 0.0134], ["N", 0.3299, 0.4979, 0.013], ["N", 0.4972, 0.8304, 0.0127], ["N", 0.4972, 0.329, 0.0137], ["N", 0.664, 0.6634, 0.0138], ["N", 0.8256, 0.9918, 0.012], ["N", 0.6632, 0.1616, 0.0128], ["N", 0.828, 0.4945, 0.0124], ["N", 0.9969, 0.833, 0.0133], ["N", 0.9965, 0.3296, 0.0139], ["Ga", 0.1661, 0.6662, 0.0544], ["Ga", 0.3332, 0.9991, 0.0539], ["Ga", 0.1663, 0.1663, 0.0537], ["Ga", 0.3328, 0.4996, 0.0536], ["Ga", 0.5004, 0.8334, 0.0533], ["Ga", 0.5001, 0.3331, 0.0539], ["Ga", 0.6666, 0.667, 0.0536], ["Ga", 0.832, 0.9983, 0.0531], ["Ga", 0.6664, 0.1661, 0.0535], ["Ga", 0.8326, 0.4993, 0.0534], ["Ga", 0.9997, 0.8337, 0.0537], ["Ga", 0.9999, 0.3331, 0.0539], ["N", 0.0, 0.5, 0.0666], ["N", 0.1667, 0.8333, 0.0666], ["N", 0.0, 0.0, 0.0666], ["N", 0.1667, 0.3333, 0.0666], ["N", 0.3333, 0.6667, 0.0666], ["N", 0.3333, 0.1667, 0.0666], ["N", 0.5, 0.5, 0.0666], ["N", 0.6667, 0.8333, 0.0666], ["N", 0.5, 0.0, 0.0666], ["N", 0.6667, 0.3333, 0.0666], ["N", 0.8333, 0.6667, 0.0666], ["N", 0.8333, 0.1667, 0.0666], ["Ga", 0.0, 0.5, 0.1069], ["Ga", 0.1667, 0.8333, 0.1069], ["Ga", 0.0, 0.0, 0.1069], ["Ga", 0.1667, 0.3333, 0.1069], ["Ga", 0.3333, 0.6667, 0.1069], ["Ga", 0.3333, 0.1667, 0.1069], ["Ga", 0.5, 0.5, 0.1069], ["Ga", 0.6667, 0.8333, 0.1069], ["Ga", 0.5, 0.0, 0.1069], ["Ga", 0.6667, 0.3333, 0.1069], ["Ga", 0.8333, 0.6667, 0.1069], ["Ga", 0.8333, 0.1667, 0.1069], ["N", 0.1667, 0.6667, 0.1201], ["N", 0.3333, 1.0, 0.1201], ["N", 0.1667, 0.1667, 0.1201], ["N", 0.3333, 0.5, 0.1201], ["N", 0.5, 0.8333, 0.1201], ["N", 0.5, 0.3333, 0.1201], ["N", 0.6667, 0.6667, 0.1201], ["N", 0.8333, 1.0, 0.1201], ["N", 0.6667, 0.1667, 0.1201], ["N", 0.8333, 0.5, 0.1201], ["N", 0.0, 0.8333, 0.1201], ["N", 1.0, 0.3333, 0.1201], ["Ga", 0.1667, 0.6667, 0.1604], ["Ga", 0.3333, 1.0, 0.1604], ["Ga", 0.1667, 0.1667, 0.1604], ["Ga", 0.3333, 0.5, 0.1604], ["Ga", 0.5, 0.8333, 0.1604], ["Ga", 0.5, 0.3333, 0.1604], ["Ga", 0.6667, 0.6667, 0.1604], ["Ga", 0.8333, 1.0, 0.1604], ["Ga", 0.6667, 0.1667, 0.1604], ["Ga", 0.8333, 0.5, 0.1604], ["Ga", 0.0, 0.8333, 0.1604], ["Ga", 1.0, 0.3333, 0.1604], ["N", 0.0, 0.5, 0.1736], ["N", 0.1667, 0.8333, 0.1736], ["N", 0.0, 0.0, 0.1736], ["N", 0.1667, 0.3333, 0.1736], ["N", 0.3333, 0.6667, 0.1736], ["N", 0.3333, 0.1667, 0.1736], ["N", 0.5, 0.5, 0.1736], ["N", 0.6667, 0.8333, 0.1736], ["N", 0.5, 0.0, 0.1736], ["N", 0.6667, 0.3333, 0.1736], ["N", 0.8333, 0.6667, 0.1736], ["N", 0.8333, 0.1667, 0.1736], ["Ga", 0.0, 0.5, 0.2139], ["Ga", 0.1667, 0.8333, 0.2139], ["Ga", 0.0, 0.0, 0.2139], ["Ga", 0.1667, 0.3333, 0.2139], ["Ga", 0.3333, 0.6667, 0.2139], ["Ga", 0.3333, 0.1667, 0.2139], ["Ga", 0.5, 0.5, 0.2139], ["Ga", 0.6667, 0.8333, 0.2139], ["Ga", 0.5, 0.0, 0.2139], ["Ga", 0.6667, 0.3333, 0.2139], ["Ga", 0.8333, 0.6667, 0.2139], ["Ga", 0.8333, 0.1667, 0.2139], ["N", 0.1667, 0.6667, 0.2271], ["N", 0.3333, 1.0, 0.2271], ["N", 0.1667, 0.1667, 0.2271], ["N", 0.3333, 0.5, 0.2271], ["N", 0.5, 0.8333, 0.2271], ["N", 0.5, 0.3333, 0.2271], ["N", 0.6667, 0.6667, 0.2271], ["N", 0.8333, 1.0, 0.2271], ["N", 0.6667, 0.1667, 0.2271], ["N", 0.8333, 0.5, 0.2271], ["N", 0.0, 0.8333, 0.2271], ["N", 1.0, 0.3333, 0.2271], ["H", 0.3333, 1.0, 0.2481], ["H", 0.1667, 0.1667, 0.2481], ["H", 0.3333, 0.5, 0.2481], ["H", 0.5, 0.8333, 0.2481], ["H", 0.6667, 0.6667, 0.2481], ["H", 0.6667, 0.1667, 0.2481], ["H", 0.8333, 0.5, 0.2481], ["H", 0.0, 0.8333, 0.2481], ["H", 1.0, 0.3333, 0.2481], ["O", 0.4372, 0.9884, 0.6694], ["Si", 0.6528, 0.8181, 0.6475], ["O", 0.214, 0.8991, 0.8902], ["O", 0.8445, 0.5319, 0.9202], ["O", 0.2109, 0.0213, 0.7946], ["O", 0.3698, 0.7246, 0.8173], ["O", 0.9649, 0.316, 0.8359], ["O", 0.3169, 0.1533, 0.6142], ["O", 0.927, 0.3113, 0.7346], ["O", 0.2319, 0.0544, 0.6661], ["O", 0.6609, 0.7087, 0.6673], ["O", 0.0076, 0.0493, 0.8742], ["O", 0.5622, 0.8795, 0.7809], ["Si", 0.4878, 0.1535, 0.9517], ["O", 0.7962, 0.0173, 0.7382], ["Si", 0.9058, 0.1681, 0.7498], ["O", 0.3678, 0.8083, 0.8685], ["Si", 0.4282, 0.4508, 0.7771], ["Si", 0.7729, 0.4377, 0.6915], ["O", 0.0457, 0.5362, 0.6158], ["O", 0.3471, 0.1462, 0.964], ["O", 0.8685, 0.1964, 0.7815], ["O", 0.8021, 0.529, 0.8578], ["O", 0.6608, 0.8034, 0.6148], ["Si", 0.159, 0.3385, 0.6442], ["Si", 0.4163, 0.8516, 0.794], ["Si", 0.3173, 0.1898, 0.6454], ["O", 0.4856, 0.0089, 0.961], ["O", 0.5071, 0.8153, 0.6554], ["O", 0.4631, 0.155, 0.9184], ["O", 0.6534, 0.2832, 0.8279], ["Nd", 0.4336, 0.8143, 0.9223], ["Nd", 0.6269, 0.7861, 0.7457], ["O", 0.2055, 0.8639, 0.8376], ["O", 0.9356, 0.5116, 0.7026], ["Nd", 0.5159, 0.4907, 0.6841], ["O", 0.4562, 0.9975, 0.8094], ["O", 0.1256, 0.8611, 0.7439], ["Si", 0.128, 0.7464, 0.7631], ["O", 0.7019, 0.3552, 0.6144], ["Nd", 0.8403, 0.3292, 0.9254], ["O", 0.0549, 0.743, 0.7937], ["Si", 0.9089, 0.0839, 0.6343], ["O", 0.1389, 0.3086, 0.963], ["Nd", 0.7137, 0.1044, 0.815], ["O", 0.4744, 0.9735, 0.6179], ["O", 0.835, 0.6826, 0.9638], ["Si", 0.149, 0.6609, 0.9522], ["Si", 0.9844, 0.0291, 0.8395], ["O", 0.0157, 0.5137, 0.9629], ["Si", 0.5584, 0.6299, 0.9446], ["O", 0.1456, 0.3374, 0.8761], ["Si", 0.2995, 0.479, 0.7263], ["O", 0.1212, 0.164, 0.827], ["O", 0.5203, 0.3675, 0.8586], ["Si", 0.1928, 0.6013, 0.6317], ["O", 0.2904, 0.7899, 0.7716], ["O", 0.3002, 0.4654, 0.7608], ["O", 0.5038, 0.4959, 0.9641], ["O", 0.8601, 0.1726, 0.9626], ["Nd", 0.1134, 0.3227, 0.7972], ["O", 0.8341, 0.0069, 0.833], ["O", 0.9814, 0.0152, 0.6167], ["O", 0.8378, 0.1564, 0.6151], ["Si", 0.6717, 0.3762, 0.8547], ["Si", 0.307, 0.9153, 0.8637], ["O", 0.0152, 0.2066, 0.6557], ["Nd", 0.0008, 0.6586, 0.8801], ["O", 0.2413, 0.7552, 0.646], ["O", 0.1448, 0.801, 0.9637], ["O", 0.6359, 0.2869, 0.9614], ["O", 0.4193, 0.6071, 0.8628], ["O", 0.3836, 0.1041, 0.7137], ["Si", 0.5454, 0.1328, 0.8918], ["O", 0.9944, 0.8893, 0.831], ["O", 0.2269, 0.2025, 0.9062], ["Si", 0.0886, 0.1884, 0.8924], ["O", 0.447, 0.6177, 0.7177], ["Si", 0.7152, 0.5026, 0.6274], ["O", 0.2906, 0.3177, 0.6536], ["O", 0.1669, 0.5645, 0.852], ["O", 0.4684, 0.234, 0.6621], ["O", 0.5629, 0.487, 0.619], ["Si", 0.4064, 0.8712, 0.645], ["Nd", 0.676, 0.1799, 0.647], ["Si", 0.337, 0.6724, 0.8483], ["O", 0.3287, 0.6435, 0.6128], ["O", 0.7458, 0.4888, 0.6599], ["O", 0.1746, 0.6784, 0.9198], ["O", 0.4137, 0.2972, 0.7698], ["Nd", 0.2226, 0.1051, 0.7429], ["O", 0.7278, 0.2756, 0.6866], ["Nd", 0.4044, 0.2123, 0.8146], ["O", 0.6697, 0.6282, 0.9222], ["Si", 0.3778, 0.0854, 0.6819], ["O", 0.9466, 0.7916, 0.9145], ["O", 0.6751, 0.2843, 0.8833], ["Si", 0.0531, 0.403, 0.8614], ["Si", 0.826, 0.6596, 0.9313], ["O", 0.0597, 0.1828, 0.7558], ["O", 0.6747, 0.4723, 0.71], ["O", 0.9853, 0.1814, 0.9181], ["Si", 0.0171, 0.4759, 0.7263], ["O", 0.1539, 0.3299, 0.6118], ["O", 0.8406, 0.6424, 0.6145], ["Si", 0.1134, 0.8829, 0.8119], ["O", 0.602, 0.0364, 0.9036], ["O", 0.1854, 0.4886, 0.6549], ["Nd", 0.1563, 0.9803, 0.9287], ["O", 0.1703, 0.5018, 0.7177], ["O", 0.4393, 0.074, 0.8654], ["Nd", 0.4159, 0.4418, 0.8883], ["O", 0.3631, 0.4125, 0.8085], ["O", 0.0046, 0.0317, 0.9612], ["O", 0.4384, 0.6117, 0.9228], ["O", 0.2977, 0.6819, 0.9645], ["O", 0.6096, 0.7787, 0.9607], ["O", 0.9723, 0.4239, 0.887], ["O", 0.3034, 0.3469, 0.7137], ["Si", 0.0015, 0.1729, 0.9518], ["O", 0.7771, 0.983, 0.6544], ["O", 0.5722, 0.5902, 0.7714], ["O", 0.0478, 0.5822, 0.7527]]}, "structure_after_r2scan": {"lattice_angstrom": [[9.567, 5.524, 0.0], [-9.567, 5.524, 0.0], [0.0, 0.0, 48.571]], "sites_fractional": [["Ga", 0.0051, 0.5034, 0.579], ["Ga", 0.1679, 0.8324, 0.5716], ["Ga", 0.9999, 0.0048, 0.5793], ["Ga", 0.1707, 0.3352, 0.576], ["Ga", 0.3388, 0.6632, 0.5763], ["Ga", 0.3343, 0.17, 0.5774], ["Ga", 0.5131, 0.5002, 0.5816], ["Ga", 0.6684, 0.8305, 0.5781], ["Ga", 0.4972, 0.9927, 0.5795], ["Ga", 0.6722, 0.3339, 0.5771], ["Ga", 0.8361, 0.6658, 0.5776], ["Ga", 0.8369, 0.1665, 0.5777], ["N", 0.1714, 0.6678, 0.5634], ["N", 0.3357, 0.0012, 0.5651], ["N", 0.1666, 0.1652, 0.564], ["N", 0.3447, 0.4983, 0.5648], ["N", 0.5024, 0.8334, 0.5645], ["N", 0.5042, 0.3326, 0.5648], ["N", 0.67, 0.6655, 0.5644], ["N", 0.8332, 0.9991, 0.5643], ["N", 0.6649, 0.1616, 0.566], ["N", 0.8394, 0.4999, 0.5638], ["N", 0.0021, 0.8371, 0.5655], ["N", 0.0011, 0.3355, 0.5644], ["Ga", 0.1668, 0.665, 0.5234], ["Ga", 0.3356, 0.002, 0.5241], ["Ga", 0.1661, 0.1661, 0.5243], ["Ga", 0.3362, 0.4995, 0.5248], ["Ga", 0.5009, 0.8339, 0.5246], ["Ga", 0.5009, 0.3347, 0.5248], ["Ga", 0.6659, 0.6657, 0.5248], ["Ga", 0.8329, 0.9996, 0.5246], ["Ga", 0.6665, 0.1659, 0.5251], ["Ga", 0.8345, 0.5, 0.5243], ["Ga", 0.9982, 0.834, 0.5242], ["Ga", 0.9997, 0.3338, 0.5245], ["N", 0.0, 0.5, 0.511], ["N", 0.1667, 0.8333, 0.511], ["N", 0.0, 0.0, 0.511], ["N", 0.1667, 0.3333, 0.511], ["N", 0.3333, 0.6667, 0.511], ["N", 0.3333, 0.1667, 0.511], ["N", 0.5, 0.5, 0.511], ["N", 0.6667, 0.8333, 0.511], ["N", 0.5, 0.0, 0.511], ["N", 0.6667, 0.3333, 0.511], ["N", 0.8333, 0.6667, 0.511], ["N", 0.8333, 0.1667, 0.511], ["Ga", 0.0, 0.5, 0.4707], ["Ga", 0.1667, 0.8333, 0.4707], ["Ga", 0.0, 0.0, 0.4707], ["Ga", 0.1667, 0.3333, 0.4707], ["Ga", 0.3333, 0.6667, 0.4707], ["Ga", 0.3333, 0.1667, 0.4707], ["Ga", 0.5, 0.5, 0.4707], ["Ga", 0.6667, 0.8333, 0.4707], ["Ga", 0.5, 0.0, 0.4707], ["Ga", 0.6667, 0.3333, 0.4707], ["Ga", 0.8333, 0.6667, 0.4707], ["Ga", 0.8333, 0.1667, 0.4707], ["N", 0.1667, 0.6667, 0.4575], ["N", 0.3333, 1.0, 0.4575], ["N", 0.1667, 0.1667, 0.4575], ["N", 0.3333, 0.5, 0.4575], ["N", 0.5, 0.8333, 0.4575], ["N", 0.5, 0.3333, 0.4575], ["N", 0.6667, 0.6667, 0.4575], ["N", 0.8333, 1.0, 0.4575], ["N", 0.6667, 0.1667, 0.4575], ["N", 0.8333, 0.5, 0.4575], ["N", 0.0, 0.8333, 0.4575], ["N", 1.0, 0.3333, 0.4575], ["Ga", 0.1667, 0.6667, 0.4172], ["Ga", 0.3333, 1.0, 0.4172], ["Ga", 0.1667, 0.1667, 0.4172], ["Ga", 0.3333, 0.5, 0.4172], ["Ga", 0.5, 0.8333, 0.4172], ["Ga", 0.5, 0.3333, 0.4172], ["Ga", 0.6667, 0.6667, 0.4172], ["Ga", 0.8333, 1.0, 0.4172], ["Ga", 0.6667, 0.1667, 0.4172], ["Ga", 0.8333, 0.5, 0.4172], ["Ga", 0.0, 0.8333, 0.4172], ["Ga", 1.0, 0.3333, 0.4172], ["N", 0.0, 0.5, 0.4041], ["N", 0.1667, 0.8333, 0.4041], ["N", 0.0, 0.0, 0.4041], ["N", 0.1667, 0.3333, 0.4041], ["N", 0.3333, 0.6667, 0.4041], ["N", 0.3333, 0.1667, 0.4041], ["N", 0.5, 0.5, 0.4041], ["N", 0.6667, 0.8333, 0.4041], ["N", 0.5, 0.0, 0.4041], ["N", 0.6667, 0.3333, 0.4041], ["N", 0.8333, 0.6667, 0.4041], ["N", 0.8333, 0.1667, 0.4041], ["Ga", 0.0, 0.5, 0.3638], ["Ga", 0.1667, 0.8333, 0.3638], ["Ga", 0.0, 0.0, 0.3638], ["Ga", 0.1667, 0.3333, 0.3638], ["Ga", 0.3333, 0.6667, 0.3638], ["Ga", 0.3333, 0.1667, 0.3638], ["Ga", 0.5, 0.5, 0.3638], ["Ga", 0.6667, 0.8333, 0.3638], ["Ga", 0.5, 0.0, 0.3638], ["Ga", 0.6667, 0.3333, 0.3638], ["Ga", 0.8333, 0.6667, 0.3638], ["Ga", 0.8333, 0.1667, 0.3638], ["N", 0.1667, 0.6667, 0.3506], ["N", 0.3333, 1.0, 0.3506], ["N", 0.1667, 0.1667, 0.3506], ["N", 0.3333, 0.5, 0.3506], ["N", 0.5, 0.8333, 0.3506], ["N", 0.5, 0.3333, 0.3506], ["N", 0.6667, 0.6667, 0.3506], ["N", 0.8333, 1.0, 0.3506], ["N", 0.6667, 0.1667, 0.3506], ["N", 0.8333, 0.5, 0.3506], ["N", 0.0, 0.8333, 0.3506], ["N", 1.0, 0.3333, 0.3506], ["H", 0.3333, 1.0, 0.3296], ["H", 0.1667, 0.1667, 0.3296], ["H", 0.3333, 0.5, 0.3296], ["H", 0.5, 0.8333, 0.3296], ["H", 0.6667, 0.6667, 0.3296], ["H", 0.6667, 0.1667, 0.3296], ["H", 0.8333, 0.5, 0.3296], ["H", 0.0, 0.8333, 0.3296], ["H", 1.0, 0.3333, 0.3296], ["Ga", 0.9997, 0.4997, 0.0003], ["Ga", 0.1628, 0.8327, 0.0012], ["Ga", 0.9967, 0.0018, 0.999], ["Ga", 0.1659, 0.3356, 0.0002], ["Ga", 0.329, 0.6681, 0.0005], ["Ga", 0.3301, 0.1648, 0.0019], ["Ga", 0.4985, 0.4992, 0.0007], ["Ga", 0.6584, 0.8246, 0.9975], ["Ga", 0.4952, 0.9959, 0.9997], ["Ga", 0.6618, 0.3303, 0.9993], ["Ga", 0.8316, 0.6683, 0.0007], ["Ga", 0.831, 0.1672, 0.0004], ["N", 0.1621, 0.6661, 0.0145], ["N", 0.3309, 0.9973, 0.0139], ["N", 0.1642, 0.1665, 0.0132], ["N", 0.3313, 0.5018, 0.0128], ["N", 0.4985, 0.833, 0.0126], ["N", 0.4983, 0.3323, 0.0134], ["N", 0.6645, 0.6664, 0.0137], ["N", 0.8263, 0.9952, 0.0114], ["N", 0.6635, 0.1645, 0.0126], ["N", 0.8294, 0.4972, 0.0118], ["N", 0.9988, 0.838, 0.0132], ["N", 0.9975, 0.3335, 0.0138], ["Ga", 0.1662, 0.6666, 0.054], ["Ga", 0.3332, 0.9992, 0.0538], ["Ga", 0.166, 0.1665, 0.0535], ["Ga", 0.333, 0.5003, 0.0533], ["Ga", 0.5004, 0.8336, 0.0531], ["Ga", 0.5003, 0.3336, 0.0536], ["Ga", 0.6664, 0.6673, 0.0534], ["Ga", 0.8319, 0.9985, 0.0526], ["Ga", 0.6663, 0.1663, 0.0532], ["Ga", 0.8328, 0.4994, 0.053], ["Ga", 0.0002, 0.8346, 0.0534], ["Ga", 0.9999, 0.3337, 0.0536], ["N", 0.0, 0.5, 0.0666], ["N", 0.1667, 0.8333, 0.0666], ["N", 0.0, 0.0, 0.0666], ["N", 0.1667, 0.3333, 0.0666], ["N", 0.3333, 0.6667, 0.0666], ["N", 0.3333, 0.1667, 0.0666], ["N", 0.5, 0.5, 0.0666], ["N", 0.6667, 0.8333, 0.0666], ["N", 0.5, 0.0, 0.0666], ["N", 0.6667, 0.3333, 0.0666], ["N", 0.8333, 0.6667, 0.0666], ["N", 0.8333, 0.1667, 0.0666], ["Ga", 0.0, 0.5, 0.1069], ["Ga", 0.1667, 0.8333, 0.1069], ["Ga", 0.0, 0.0, 0.1069], ["Ga", 0.1667, 0.3333, 0.1069], ["Ga", 0.3333, 0.6667, 0.1069], ["Ga", 0.3333, 0.1667, 0.1069], ["Ga", 0.5, 0.5, 0.1069], ["Ga", 0.6667, 0.8333, 0.1069], ["Ga", 0.5, 0.0, 0.1069], ["Ga", 0.6667, 0.3333, 0.1069], ["Ga", 0.8333, 0.6667, 0.1069], ["Ga", 0.8333, 0.1667, 0.1069], ["N", 0.1667, 0.6667, 0.1201], ["N", 0.3333, 1.0, 0.1201], ["N", 0.1667, 0.1667, 0.1201], ["N", 0.3333, 0.5, 0.1201], ["N", 0.5, 0.8333, 0.1201], ["N", 0.5, 0.3333, 0.1201], ["N", 0.6667, 0.6667, 0.1201], ["N", 0.8333, 1.0, 0.1201], ["N", 0.6667, 0.1667, 0.1201], ["N", 0.8333, 0.5, 0.1201], ["N", 0.0, 0.8333, 0.1201], ["N", 1.0, 0.3333, 0.1201], ["Ga", 0.1667, 0.6667, 0.1604], ["Ga", 0.3333, 1.0, 0.1604], ["Ga", 0.1667, 0.1667, 0.1604], ["Ga", 0.3333, 0.5, 0.1604], ["Ga", 0.5, 0.8333, 0.1604], ["Ga", 0.5, 0.3333, 0.1604], ["Ga", 0.6667, 0.6667, 0.1604], ["Ga", 0.8333, 1.0, 0.1604], ["Ga", 0.6667, 0.1667, 0.1604], ["Ga", 0.8333, 0.5, 0.1604], ["Ga", 0.0, 0.8333, 0.1604], ["Ga", 1.0, 0.3333, 0.1604], ["N", 0.0, 0.5, 0.1736], ["N", 0.1667, 0.8333, 0.1736], ["N", 0.0, 0.0, 0.1736], ["N", 0.1667, 0.3333, 0.1736], ["N", 0.3333, 0.6667, 0.1736], ["N", 0.3333, 0.1667, 0.1736], ["N", 0.5, 0.5, 0.1736], ["N", 0.6667, 0.8333, 0.1736], ["N", 0.5, 0.0, 0.1736], ["N", 0.6667, 0.3333, 0.1736], ["N", 0.8333, 0.6667, 0.1736], ["N", 0.8333, 0.1667, 0.1736], ["Ga", 0.0, 0.5, 0.2139], ["Ga", 0.1667, 0.8333, 0.2139], ["Ga", 0.0, 0.0, 0.2139], ["Ga", 0.1667, 0.3333, 0.2139], ["Ga", 0.3333, 0.6667, 0.2139], ["Ga", 0.3333, 0.1667, 0.2139], ["Ga", 0.5, 0.5, 0.2139], ["Ga", 0.6667, 0.8333, 0.2139], ["Ga", 0.5, 0.0, 0.2139], ["Ga", 0.6667, 0.3333, 0.2139], ["Ga", 0.8333, 0.6667, 0.2139], ["Ga", 0.8333, 0.1667, 0.2139], ["N", 0.1667, 0.6667, 0.2271], ["N", 0.3333, 1.0, 0.2271], ["N", 0.1667, 0.1667, 0.2271], ["N", 0.3333, 0.5, 0.2271], ["N", 0.5, 0.8333, 0.2271], ["N", 0.5, 0.3333, 0.2271], ["N", 0.6667, 0.6667, 0.2271], ["N", 0.8333, 1.0, 0.2271], ["N", 0.6667, 0.1667, 0.2271], ["N", 0.8333, 0.5, 0.2271], ["N", 0.0, 0.8333, 0.2271], ["N", 1.0, 0.3333, 0.2271], ["H", 0.3333, 1.0, 0.2481], ["H", 0.1667, 0.1667, 0.2481], ["H", 0.3333, 0.5, 0.2481], ["H", 0.5, 0.8333, 0.2481], ["H", 0.6667, 0.6667, 0.2481], ["H", 0.6667, 0.1667, 0.2481], ["H", 0.8333, 0.5, 0.2481], ["H", 0.0, 0.8333, 0.2481], ["H", 1.0, 0.3333, 0.2481], ["O", 0.4387, 0.999, 0.6695], ["Si", 0.6494, 0.8179, 0.6473], ["O", 0.1999, 0.9178, 0.8889], ["O", 0.8588, 0.5499, 0.9222], ["O", 0.2214, 0.056, 0.7944], ["O", 0.3694, 0.7626, 0.8185], ["O", 0.9749, 0.3431, 0.8345], ["O", 0.3245, 0.1703, 0.6144], ["O", 0.9533, 0.3395, 0.7343], ["O", 0.2374, 0.0678, 0.6654], ["O", 0.6504, 0.7003, 0.6655], ["O", 0.9987, 0.0673, 0.8741], ["O", 0.5748, 0.91, 0.7831], ["Si", 0.4852, 0.1531, 0.9518], ["O", 0.8124, 0.0423, 0.7395], ["Si", 0.9248, 0.1944, 0.7503], ["O", 0.3616, 0.8313, 0.8704], ["Si", 0.444, 0.4792, 0.7815], ["Si", 0.7931, 0.4494, 0.691], ["O", 0.0468, 0.545, 0.6153], ["O", 0.3451, 0.1473, 0.9642], ["O", 0.8872, 0.2282, 0.7813], ["O", 0.8047, 0.5478, 0.861], ["O", 0.6556, 0.8063, 0.6145], ["Si", 0.1618, 0.3448, 0.6448], ["Si", 0.4269, 0.8875, 0.7943], ["Si", 0.3263, 0.2062, 0.6457], ["O", 0.4851, 0.0096, 0.9609], ["O", 0.5096, 0.8265, 0.6555], ["O", 0.4499, 0.1478, 0.919], ["O", 0.6638, 0.302, 0.8313], ["Nd", 0.4389, 0.8211, 0.9213], ["Nd", 0.6416, 0.8123, 0.7501], ["O", 0.2195, 0.9015, 0.836], ["O", 0.9582, 0.5314, 0.701], ["Nd", 0.5292, 0.4951, 0.6882], ["O", 0.4724, 0.0392, 0.8078], ["O", 0.1409, 0.8973, 0.7434], ["Si", 0.1427, 0.7806, 0.7621], ["O", 0.7034, 0.3544, 0.6151], ["Nd", 0.8425, 0.3408, 0.9249], ["O", 0.0678, 0.7763, 0.7924], ["Si", 0.9088, 0.0855, 0.6349], ["O", 0.1424, 0.3194, 0.963], ["Nd", 0.7277, 0.1372, 0.8134], ["O", 0.4727, 0.9797, 0.618], ["O", 0.8382, 0.7003, 0.9646], ["Si", 0.156, 0.6738, 0.9514], ["Si", 0.9833, 0.0497, 0.8394], ["O", 0.0236, 0.5241, 0.9619], ["Si", 0.5603, 0.6347, 0.9435], ["O", 0.1479, 0.3575, 0.8757], ["Si", 0.3224, 0.5056, 0.7292], ["O", 0.1236, 0.1861, 0.8286], ["O", 0.5216, 0.3814, 0.8599], ["Si", 0.1918, 0.6071, 0.6321], ["O", 0.3062, 0.8261, 0.7709], ["O", 0.3163, 0.4893, 0.7637], ["O", 0.5056, 0.5022, 0.9636], ["O", 0.8622, 0.1867, 0.9622], ["Nd", 0.1259, 0.3398, 0.798], ["O", 0.8346, 0.0302, 0.8321], ["O", 0.9794, 0.0184, 0.6162], ["O", 0.8348, 0.1578, 0.616], ["Si", 0.6758, 0.395, 0.8577], ["Si", 0.3032, 0.9397, 0.8642], ["O", 0.0194, 0.2082, 0.6556], ["Nd", 0.0054, 0.6717, 0.8828], ["O", 0.2416, 0.7621, 0.646], ["O", 0.1489, 0.8122, 0.9629], ["O", 0.6345, 0.288, 0.9606], ["O", 0.4242, 0.6399, 0.8622], ["O", 0.3899, 0.1241, 0.7136], ["Si", 0.5451, 0.1433, 0.8927], ["O", 0.9976, 0.914, 0.8295], ["O", 0.2253, 0.2163, 0.9053], ["Si", 0.0879, 0.2061, 0.8918], ["O", 0.4757, 0.6385, 0.7211], ["Si", 0.7161, 0.5038, 0.6278], ["O", 0.2984, 0.3326, 0.6547], ["O", 0.1673, 0.5905, 0.8532], ["O", 0.4763, 0.2464, 0.6624], ["O", 0.565, 0.4862, 0.618], ["Si", 0.4061, 0.8792, 0.6455], ["Nd", 0.6739, 0.1813, 0.6474], ["Si", 0.3371, 0.7023, 0.8489], ["O", 0.327, 0.6477, 0.613], ["O", 0.7512, 0.4977, 0.6601], ["O", 0.1867, 0.6973, 0.9191], ["O", 0.4372, 0.3298, 0.7729], ["Nd", 0.2467, 0.1405, 0.7453], ["O", 0.7555, 0.2907, 0.6849], ["Nd", 0.4221, 0.2333, 0.8156], ["O", 0.6772, 0.6384, 0.9223], ["Si", 0.3795, 0.0969, 0.6822], ["O", 0.9539, 0.8077, 0.9157], ["O", 0.6735, 0.3001, 0.8869], ["Si", 0.0561, 0.4249, 0.861], ["Si", 0.8336, 0.6751, 0.9322], ["O", 0.078, 0.2077, 0.7571], ["O", 0.6926, 0.4746, 0.7107], ["O", 0.9878, 0.2037, 0.918], ["Si", 0.0411, 0.5047, 0.7261], ["O", 0.1582, 0.3363, 0.6124], ["O", 0.8408, 0.6421, 0.6141], ["Si", 0.1218, 0.9146, 0.811], ["O", 0.6032, 0.0471, 0.904], ["O", 0.1797, 0.4926, 0.6551], ["Nd", 0.1615, 0.0006, 0.9281], ["O", 0.1986, 0.5347, 0.7193], ["O", 0.4411, 0.0942, 0.8662], ["Nd", 0.404, 0.4591, 0.8841], ["O", 0.3709, 0.4323, 0.812], ["O", 0.0066, 0.0444, 0.9602], ["O", 0.4431, 0.6176, 0.9213], ["O", 0.3041, 0.6931, 0.9637], ["O", 0.608, 0.7829, 0.96], ["O", 0.9712, 0.4373, 0.8868], ["O", 0.3208, 0.3703, 0.7163], ["Si", 0.0036, 0.187, 0.9513], ["O", 0.7785, 0.9806, 0.6546], ["O", 0.5861, 0.6218, 0.7769], ["O", 0.0658, 0.618, 0.7508]]}, "definitions": "The barrier for holes is the channel's valence edge less the insulator's, and that for electrons is the insulator's conduction edge less the channel's. By our own rule, the glass's valence edge passes over one filled level for every 20 anions, which in oxides usually puts it 0.2 to 0.7 eV under the highest, and with nitrogen can put it further. Its conduction edge passes over up to as many empty levels that are spread over fewer than ten atoms.", "run_times": ["r²SCAN and HSE06 on the channel's crystal in our DFT code (4 atoms): 11 s on 16 vCPUs (Intel Xeon).", "melt, quench and vibrations of the glass with PET-MAD, 6 runs (114 atoms): 889 to 2,690 s each on 4 vCPUs (AMD EPYC, Intel Xeon).", "r²SCAN relaxation of the glass in our DFT code, 6 runs (114 atoms): 213 to 522 s each on 16 vCPUs (AMD EPYC, Intel Xeon).", "levels of the glass in our DFT code, once with HSE06 and twice with dielectric-dependent PBE0, 6 runs (114 atoms): 243 to 444 s each on 16 vCPUs (AMD EPYC, Intel Xeon).", "melt and quench of the insulator on the channel with PET-MAD, 10 runs (291 atoms): 892 to 2,633 s each on 16 vCPUs (AMD EPYC, Intel Xeon).", "r²SCAN relaxation of the stack in our DFT code, 10 runs (381 atoms): 456 to 817 s each on 16 vCPUs (AMD EPYC)."]}